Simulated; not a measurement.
{"reaction": "AlMe2(StBu) → AlMe2 + StBu", "what": "Loss of StBu from (tert-butanethiolato)dimethylaluminium as a radical, in the gas", "ligands": {"Me": "methyl", "StBu": "tert-butanethiolato"}, "about": "Each species is calculated as one uncharged molecule in vacuum, in its lowest form found, whatever its form in a real solid, liquid or vapour. Molecules are chosen to fill series, and some have never been made.", "series": ["Loss of StBu from MMe2(StBu) as a radical, in the gas", "Loss of X from AlMe2X as a radical, in the gas"], "method": {"program": "The DFT code, in Gaussian basis sets, with all electrons and scalar relativity (X2C).", "structures": "Shapes, conformers and spins were searched with the learned potential OrbMol-v2. The lowest few of each spin were then relaxed in PBE0-D3(BJ), which also gave the harmonic vibrations. That used x2c-TZVPPall on C and H, and the energies' basis on other atoms.", "energies": "Single points on those structures, each with a search for lower electronic states, in x2c-TZVPPall (quadruple zeta from K on) with added diffuse functions, and with no counterpoise correction. Open shells are unrestricted, and so is a singlet where that lowers it. Each species has the spin that is lowest in ωB97M-V, which is the main method. ωB97M(2) is a double hybrid.", "CCSD(T)": "On restricted Hartree–Fock orbitals, in x2c-TZVPPall, plus MP2's change on going to x2c-QZVPPall with added diffuse functions. Hf to Hg instead have cc-pwCVTZ-PP and cc-pwCVQZ-PP, with core potentials. The valence is correlated, with any shells just under it, and the rest is frozen. It isn't extrapolated to a complete basis.", "thermal_terms": "An ideal gas at 1 bar, of rigid rotors with PBE0-D3(BJ)'s unscaled harmonic vibrations. The entropy of modes under about 100 cm⁻¹ is damped by Grimme's formula. Only one conformer counts, so entropies and free energies of floppy molecules are rough. All the methods share these terms, and the spin–orbit shift.", "charges_and_bond_orders": "Intrinsic charges and spin populations come from the DFT code's own form of intrinsic atomic orbitals, and bond orders are Wiberg–Mayer indices in similar orbitals.", "spin_orbit_coupling": "Only degenerate radicals' first-order lowering is counted, from their PBE0 orbitals, or for a free atom from the DFT code's built-in PBE atom."}, "check_against_measurements": "This reaction counts as unchecked, as the check had too few cases like it. On 36 measured main-group bond enthalpies (nearly all to H, halogens or alkyls, and none of them to Ga or In), ωB97M-V is off by a mean of 10 kJ/mol (3.1%), and passes the marks that were set beforehand.", "check_of_the_search": "Of 139 random reactions that were searched again, with 2.5 times the effort and other random starts, 0 of 263 species and 2 of 32 saddles came out over 4 kJ/mol lower. The largest fall in a barrier was 41 kJ/mol (13%). The reaction enthalpies moved by a mean of 0.1 kJ/mol (0.04%). That leaves out 1 whose repeat hadn't ended.", "products_less_reactants": {"enthalpy_at_298_K_kJ_per_mol": {"ωB97M-V": 394.2, "PBE0-D3(BJ)": 373.9, "r²SCAN-D4": 371.3, "ωB97M(2)": 389.9, "CCSD(T)": 386.6}, "agreement": "The 5 values agree on its sign. They span 23 kJ/mol, or 6% of ωB97M-V's.", "its_parts_kJ_per_mol": {"ωB97M-V electronic energy": 405.9, "spin–orbit shift": -2.2, "PBE0-D3(BJ) zero-point energy": -11.1, "heating to 298 K": 1.7}, "PBE0-D3(BJ)_entropy_at_298_K_J_per_mol_K": 179, "ωB97M-V_Gibbs_energy_at_1_bar_kJ_per_mol": {"298 K": 341, "500 K": 303, "700 K": 265}, "D3(BJ)_dispersion's_part_of_PBE0's_value_kJ_per_mol": 13.6}, "the_broken_bond_in_PBE0-D3(BJ)": {"ligand": "StBu", "distances_Å": {"Al–S": 2.186}, "bond_order": 1.09, "relaxed_force_constant_N_per_m": 210, "ligand's_intrinsic_charge_e": -0.24, "ligand's_Bader_charge_e": -0.78, "electronic_energy_to_part_the_unrelaxed_fragments_kJ_per_mol": 387, "their_relaxation_afterwards_kJ_per_mol": {"the rest": -1, "the ligand": -2}}, "ceilings_on_the_rate": {"method": "A rough ceiling, as no path was searched: the equilibrium constant, times the rate at which the two products would rejoin if every collision of hard spheres 5 Å across did so, and at most kT/h. A barrier to rejoining, a change of spin or the need to line up makes the real rate lower, perhaps by powers of ten. It's the forward rate alone, in the high-pressure limit, so a small molecule at a reactor's pressure can be far slower, and a surface far faster. The rates aren't checked against measurements, and an error of 10 kJ/mol changes one 8-fold at 300 °C. The methods share their entropies, whose error can be tenfold too, and isn't in the spread.", "200 °C": {"log10_of_the_rate_per_s": {"ωB97M-V": -24.2, "PBE0-D3(BJ)": -21.9, "r²SCAN-D4": -21.7, "ωB97M(2)": -23.7, "CCSD(T)": -23.3}, "spread_across_methods_in_powers_of_ten": 2.5, "in_ωB97M-V": {"set_by": "the products' parting", "ΔH_kJ_per_mol": 393, "log10_of_the_prefactor_of_exp(−ΔH/RT)_per_s": 19.2}}, "300 °C": {"log10_of_the_rate_per_s": {"ωB97M-V": -16.6, "PBE0-D3(BJ)": -14.7, "r²SCAN-D4": -14.5, "ωB97M(2)": -16.2, "CCSD(T)": -15.9}, "spread_across_methods_in_powers_of_ten": 2.1, "in_ωB97M-V": {"set_by": "the products' parting", "ΔH_kJ_per_mol": 392, "log10_of_the_prefactor_of_exp(−ΔH/RT)_per_s": 19.2}}, "400 °C": {"log10_of_the_rate_per_s": {"ωB97M-V": -11.2, "PBE0-D3(BJ)": -9.7, "r²SCAN-D4": -9.5, "ωB97M(2)": -10.9, "CCSD(T)": -10.6}, "spread_across_methods_in_powers_of_ten": 1.8, "in_ωB97M-V": {"set_by": "the products' parting", "ΔH_kJ_per_mol": 391, "log10_of_the_prefactor_of_exp(−ΔH/RT)_per_s": 19.1}}}, "species": [{"species": "AlMe2(StBu)", "name": "(tert-butanethiolato)dimethylaluminium", "formula": "C6H15AlS", "spin": "singlet", "starts_relaxed": {"by the learned potential": 32, "by DFT, until clearly higher": 1}, "in_PBE0-D3(BJ)": {"bonds_to_the_centre": [{"ligand": "Me", "count": 2, "distances_Å": {"Al–C": 1.955}, "bond_order": 0.83, "relaxed_force_constant_N_per_m": 225, "ligand's_intrinsic_charge_e": -0.38}, {"ligand": "StBu", "count": 1, "distances_Å": {"Al–S": 2.186}, "bond_order": 1.09, "relaxed_force_constant_N_per_m": 210, "ligand's_intrinsic_charge_e": -0.24}], "angles_degrees": {"C–Al–C": [121], "C–Al–S": [113, 126]}, "centre's_charge_e": {"intrinsic": 0.98, "Bader": 2.27}, "dipole_moment_D": 1.72, "highest_filled_level_eV": -6.83, "orbital_gap_eV": 6.38, "zero_point_energy_kJ_per_mol": 512.3, "entropy_at_298_K_J_per_mol_K": 463, "strongest_harmonic_infrared_bands_[cm⁻¹,km/mol]": [[713, 85], [744, 195], [1188, 59], [3045, 52], [3118, 61]], "atoms_Å": "Al 0.000 0.000 0.000; C 0.273 -0.492 -1.872; H 1.164 -0.075 -2.342; H -0.588 -0.165 -2.465; H 0.320 -1.581 -1.965; C -1.120 -1.080 1.176; H -0.676 -2.068 1.334; H -2.109 -1.248 0.739; H -1.258 -0.619 2.155; C 1.074 3.125 -1.417; C 1.887 2.709 -0.201; C 2.345 3.946 0.562; C 3.093 1.878 -0.607; S 0.831 1.762 0.992; H 1.688 3.744 -2.078; H 0.736 2.259 -1.988; H 0.199 3.704 -1.120; H 1.494 4.552 0.876; H 2.985 4.557 -0.081; H 2.915 3.671 1.451; H 3.748 2.467 -1.258; H 2.796 0.982 -1.153; H 3.666 1.570 0.268"}}, {"species": "AlMe2", "name": "dimethylaluminium", "formula": "C2H6Al", "spin": "doublet", "⟨S²⟩_in_ωB97M-V": 0.751, "starts_relaxed": {"by the learned potential": 16, "by DFT, until clearly higher": 1}, "in_PBE0-D3(BJ)": {"bonds_to_the_centre": [{"ligand": "Me", "count": 2, "distances_Å": {"Al–C": 1.969}, "bond_order": 0.87, "relaxed_force_constant_N_per_m": 207, "ligand's_intrinsic_charge_e": -0.38}], "angles_degrees": {"C–Al–C": [118]}, "centre's_charge_e": {"intrinsic": 0.76, "Bader": 1.49}, "centre's_intrinsic_spin_population": 0.82, "dipole_moment_D": 0.43, "highest_filled_level_eV": -4.98, "orbital_gap_eV": 3.22, "zero_point_energy_kJ_per_mol": 182.5, "entropy_at_298_K_J_per_mol_K": 312, "strongest_harmonic_infrared_bands_[cm⁻¹,km/mol]": [[672, 60], [738, 74], [1185, 15], [3021, 20], [3096, 20]], "atoms_Å": "Al 0.000 0.000 0.000; C 1.318 0.238 1.444; H 0.907 0.658 2.362; H 1.767 -0.732 1.685; H 2.128 0.891 1.100; C 0.656 -0.666 -1.733; H 1.182 -1.616 -1.586; H -0.125 -0.820 -2.479; H 1.383 0.043 -2.143"}}, {"species": "StBu", "name": "tert-butanethiyl radical", "formula": "C4H9S", "smiles": "CC(C)(C)[S]", "spin": "doublet", "⟨S²⟩_in_ωB97M-V": 0.753}], "run_times": ["search over shapes, conformers and spins, with the learned potential OrbMol-v2, 3 runs (9 to 23 atoms): 17 to 127 s each on 4 vCPUs (AMD EPYC).", "PBE0-D3(BJ) relaxations and vibrations, in the DFT code (23 atoms): 164 s on 8 vCPUs (AMD EPYC).", "single points in four functionals, with PBE0's charges and bond orders, in the DFT code (23 atoms): 155 s on 8 vCPUs (AMD EPYC).", "PBE0-D3(BJ) relaxations and vibrations, in the DFT code, 2 runs (9 to 14 atoms): 30 to 130 s each on 4 vCPUs (AMD EPYC).", "single points in four functionals, with PBE0's charges and bond orders, in the DFT code, 2 runs (9 to 14 atoms): 47 to 138 s each on 4 vCPUs (AMD EPYC).", "CCSD(T) in a triple-zeta basis, and MP2 in a quadruple-zeta one, in the DFT code (23 atoms): 311 s on 32 vCPUs (AMD EPYC).", "CCSD(T) in a triple-zeta basis, and MP2 in a quadruple-zeta one, in the DFT code (9 atoms): 18 s on 8 vCPUs (AMD EPYC).", "CCSD(T) in a triple-zeta basis, and MP2 in a quadruple-zeta one, in the DFT code (14 atoms): 287 s on 16 vCPUs (AMD EPYC).", "PBE0-D3(BJ) single points of the two unrelaxed fragments, in the DFT code (14 atoms): 12 s on 8 vCPUs (AMD EPYC)."]}